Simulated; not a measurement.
{"material": "amorphous Ti₀.₇Al₀.₃O₁.₃₅N₀.₃₄ on GaN", "family": "amorphous insulators on GaN and silicon carbide", "design": {"channel": "GaN", "host": "Ti", "guest": "Al", "share": 0.3, "nitrogen": 0.2}, "what": "one periodic stack of amorphous Ti₀.₇Al₀.₃O₁.₃₅N₀.₃₄ and GaN(0001), with two interfaces", "formula": "Al13Ga120Ti31H18N137O65", "method": "Quenched from the melt with the learned potential PET-MAD, and partly relaxed in r²SCAN with the channel's inner planes held. The barriers use this stack's line-up, HSE06 edges for the channel, and dielectric-dependent PBE0 edges for the vibrating glass. The channel is two mirrored halves, whose backs are capped with hydrogen and face each other across a gap.", "check_against_measurements": {"summary": "Barriers for holes were compared with 18 photoemission values from three groups, mostly of simple oxides on GaN. A change of insulator within one group's values was 0.63 eV off, against 1.03 eV for predicting no change, but among the metal oxides alone it was hardly better than predicting no change. Barriers for electrons failed the same check (1.6 eV off, no better than no change), and oxynitrides, the interface's own dipole and the other properties are unchecked.", "properties": {"barrier for holes": {"bar": "missed, with an error in a change of 0.63 eV, where 0.5 was allowed and predicting no change gives 1.03", "least_change_taken_as_resolved": "0.65 eV"}}, "failed": {"barrier for electrons": "an error in a change of 1.63 eV, against a bar of 0.50 and 1.60 for predicting no change"}}, "known_limit": "Against 12 measured cases on GaN and SiC, ten of this method's conduction edges were within about 0.8 eV, as often high as low. MgO's was about 3 eV too low, and that of an oxide of Al and Ti 1.5 eV too high. So a change in the barrier for electrons between insulators was no better than predicting none.", "caveats": ["By our own rule, a cell is partly crystallised if its cations' strongest Bragg peak is over half a perfect crystal's. Glassy ones have 0.15 to 0.4 of it, and some lie between.", "The hybrid's gaps of these glasses can miss those of real films by about 2 eV either way. Silica's is 9.9 eV against a measured 8.9 (Afanas'ev and Stesmans, 2000), and MgO's barriers on GaN are 2.3 eV for holes and 0.1 for electrons, against a measured 1.2 and 2.8 (Supardan and colleagues, 2019)."], "why_null": "On GaN, this method put the conduction edge about 3 eV too low for MgO, and 1.5 eV too high for an oxide of Al and Ti, so it gives no barrier for electrons for insulators like those.", "against_photoemission": "This very pair wasn't compared. In the check's TiO₂ on GaN, the insulator's conduction edge over the channel's valence edge is 0.53 eV above one group's measured value, and the barrier for holes is 0.34 eV above one group's measured value. Nitrogen moves the valence edge, and this design may miss by another amount.", "quench_ps": 13.8, "partly_crystallised": false, "strongest_bragg_peak_of_the_cations": 0.303, "barriers_ev": {"electrons": null, "holes": -0.036}, "r2scan_gap_at_one_k_point_ev": 1.874, "largest_force_left_ev_angstrom": 0.094, "structure_from_learned_potential": {"lattice_angstrom": [[9.567, 5.524, 0.0], [-9.567, 5.524, 0.0], [0.0, 0.0, 46.072]], "sites_fractional": [["Ga", 0.9982, 0.4999, 0.6082], ["Ga", 0.1607, 0.8299, 0.6099], ["Ga", 0.9932, 1.0, 0.6097], ["Ga", 0.1607, 0.3322, 0.6095], ["Ga", 0.3278, 0.6676, 0.6088], ["Ga", 0.3306, 0.1665, 0.6078], ["Ga", 0.4968, 0.4961, 0.6086], ["Ga", 0.6603, 0.8293, 0.6092], ["Ga", 0.4975, 0.9983, 0.6074], ["Ga", 0.6595, 0.3301, 0.6094], ["Ga", 0.8272, 0.6671, 0.6108], ["Ga", 0.8284, 0.1646, 0.6079], ["N", 0.1624, 0.6663, 0.5942], ["N", 0.328, 0.9974, 0.5958], ["N", 0.1618, 0.1655, 0.5953], ["N", 0.3292, 0.4989, 0.5965], ["N", 0.4957, 0.8304, 0.5944], ["N", 0.4958, 0.3314, 0.594], ["N", 0.6612, 0.6639, 0.5947], ["N", 0.8272, 0.9972, 0.5949], ["N", 0.664, 0.167, 0.5942], ["N", 0.8291, 0.4996, 0.5968], ["N", 0.9952, 0.8334, 0.5964], ["N", 0.9956, 0.3313, 0.5947], ["Ga", 0.1664, 0.6669, 0.5524], ["Ga", 0.3324, 0.9993, 0.5528], ["Ga", 0.1657, 0.1664, 0.5528], ["Ga", 0.3329, 0.4999, 0.5532], ["Ga", 0.4999, 0.8327, 0.5524], ["Ga", 0.4999, 0.3333, 0.5522], ["Ga", 0.6663, 0.6665, 0.5527], ["Ga", 0.8326, 0.9994, 0.5526], ["Ga", 0.6667, 0.1671, 0.5523], ["Ga", 0.8326, 0.5002, 0.5534], ["Ga", 0.9992, 0.8333, 0.5534], ["Ga", 0.9996, 0.333, 0.5525], ["N", 0.0, 0.5, 0.5387], ["N", 0.1667, 0.8333, 0.5387], ["N", 0.0, 0.0, 0.5387], ["N", 0.1667, 0.3333, 0.5387], ["N", 0.3333, 0.6667, 0.5387], ["N", 0.3333, 0.1667, 0.5387], ["N", 0.5, 0.5, 0.5387], ["N", 0.6667, 0.8333, 0.5387], ["N", 0.5, 0.0, 0.5387], ["N", 0.6667, 0.3333, 0.5387], ["N", 0.8333, 0.6667, 0.5387], ["N", 0.8333, 0.1667, 0.5387], ["Ga", 0.0, 0.5, 0.4962], ["Ga", 0.1667, 0.8333, 0.4962], ["Ga", 0.0, 0.0, 0.4962], ["Ga", 0.1667, 0.3333, 0.4962], ["Ga", 0.3333, 0.6667, 0.4962], ["Ga", 0.3333, 0.1667, 0.4962], ["Ga", 0.5, 0.5, 0.4962], ["Ga", 0.6667, 0.8333, 0.4962], ["Ga", 0.5, 0.0, 0.4962], ["Ga", 0.6667, 0.3333, 0.4962], ["Ga", 0.8333, 0.6667, 0.4962], ["Ga", 0.8333, 0.1667, 0.4962], ["N", 0.1667, 0.6667, 0.4824], ["N", 0.3333, 1.0, 0.4824], ["N", 0.1667, 0.1667, 0.4824], ["N", 0.3333, 0.5, 0.4824], ["N", 0.5, 0.8333, 0.4824], ["N", 0.5, 0.3333, 0.4824], ["N", 0.6667, 0.6667, 0.4824], ["N", 0.8333, 1.0, 0.4824], ["N", 0.6667, 0.1667, 0.4824], ["N", 0.8333, 0.5, 0.4824], ["N", 0.0, 0.8333, 0.4824], ["N", 1.0, 0.3333, 0.4824], ["Ga", 0.1667, 0.6667, 0.4399], ["Ga", 0.3333, 1.0, 0.4399], ["Ga", 0.1667, 0.1667, 0.4399], ["Ga", 0.3333, 0.5, 0.4399], ["Ga", 0.5, 0.8333, 0.4399], ["Ga", 0.5, 0.3333, 0.4399], ["Ga", 0.6667, 0.6667, 0.4399], ["Ga", 0.8333, 1.0, 0.4399], ["Ga", 0.6667, 0.1667, 0.4399], ["Ga", 0.8333, 0.5, 0.4399], ["Ga", 0.0, 0.8333, 0.4399], ["Ga", 1.0, 0.3333, 0.4399], ["N", 0.0, 0.5, 0.426], ["N", 0.1667, 0.8333, 0.426], ["N", 0.0, 0.0, 0.426], ["N", 0.1667, 0.3333, 0.426], ["N", 0.3333, 0.6667, 0.426], ["N", 0.3333, 0.1667, 0.426], ["N", 0.5, 0.5, 0.426], ["N", 0.6667, 0.8333, 0.426], ["N", 0.5, 0.0, 0.426], ["N", 0.6667, 0.3333, 0.426], ["N", 0.8333, 0.6667, 0.426], ["N", 0.8333, 0.1667, 0.426], ["Ga", 0.0, 0.5, 0.3835], ["Ga", 0.1667, 0.8333, 0.3835], ["Ga", 0.0, 0.0, 0.3835], ["Ga", 0.1667, 0.3333, 0.3835], ["Ga", 0.3333, 0.6667, 0.3835], ["Ga", 0.3333, 0.1667, 0.3835], ["Ga", 0.5, 0.5, 0.3835], ["Ga", 0.6667, 0.8333, 0.3835], ["Ga", 0.5, 0.0, 0.3835], ["Ga", 0.6667, 0.3333, 0.3835], ["Ga", 0.8333, 0.6667, 0.3835], ["Ga", 0.8333, 0.1667, 0.3835], ["N", 0.1667, 0.6667, 0.3696], ["N", 0.3333, 1.0, 0.3696], ["N", 0.1667, 0.1667, 0.3696], ["N", 0.3333, 0.5, 0.3696], ["N", 0.5, 0.8333, 0.3696], ["N", 0.5, 0.3333, 0.3696], ["N", 0.6667, 0.6667, 0.3696], ["N", 0.8333, 1.0, 0.3696], ["N", 0.6667, 0.1667, 0.3696], ["N", 0.8333, 0.5, 0.3696], ["N", 0.0, 0.8333, 0.3696], ["N", 1.0, 0.3333, 0.3696], ["H", 0.3333, 1.0, 0.3475], ["H", 0.1667, 0.1667, 0.3475], ["H", 0.3333, 0.5, 0.3475], ["H", 0.5, 0.8333, 0.3475], ["H", 0.6667, 0.6667, 0.3475], ["H", 0.6667, 0.1667, 0.3475], ["H", 0.8333, 0.5, 0.3475], ["H", 0.0, 0.8333, 0.3475], ["H", 1.0, 0.3333, 0.3475], ["Ga", 0.0026, 0.5012, 0.0021], ["Ga", 0.1671, 0.8282, 0.0018], ["Ga", 0.0116, 0.0033, 0.9955], ["Ga", 0.1691, 0.3337, 0.9984], ["Ga", 0.3367, 0.667, 0.0019], ["Ga", 0.3363, 0.1673, 0.005], ["Ga", 0.5041, 0.5018, 0.9985], ["Ga", 0.6669, 0.8318, 0.9987], ["Ga", 0.5056, 0.9993, 0.0031], ["Ga", 0.6663, 0.3262, 0.9965], ["Ga", 0.8333, 0.6691, 0.0009], ["Ga", 0.8384, 0.1694, 0.0003], ["N", 0.1703, 0.6657, 0.0159], ["N", 0.3353, 0.9986, 0.0134], ["N", 0.1699, 0.1684, 0.014], ["N", 0.3362, 0.4985, 0.0129], ["N", 0.504, 0.8315, 0.0153], ["N", 0.5031, 0.3342, 0.0135], ["N", 0.6672, 0.6681, 0.0143], ["N", 0.8392, 0.999, 0.0107], ["N", 0.6716, 0.167, 0.015], ["N", 0.8311, 0.4986, 0.0124], ["N", 0.0026, 0.8348, 0.014], ["N", 0.0039, 0.3338, 0.0145], ["Ga", 0.1671, 0.6663, 0.0574], ["Ga", 0.3334, 0.9991, 0.0572], ["Ga", 0.1654, 0.1666, 0.0565], ["Ga", 0.3336, 0.499, 0.0558], ["Ga", 0.5011, 0.8325, 0.0571], ["Ga", 0.5022, 0.335, 0.0563], ["Ga", 0.6665, 0.6672, 0.0563], ["Ga", 0.8343, 0.9995, 0.055], ["Ga", 0.6684, 0.1681, 0.0567], ["Ga", 0.8323, 0.4995, 0.0557], ["Ga", 0.9999, 0.8342, 0.0561], ["Ga", 0.0007, 0.3331, 0.0565], ["N", 0.0, 0.5, 0.0703], ["N", 0.1667, 0.8333, 0.0703], ["N", 0.0, 0.0, 0.0703], ["N", 0.1667, 0.3333, 0.0703], ["N", 0.3333, 0.6667, 0.0703], ["N", 0.3333, 0.1667, 0.0703], ["N", 0.5, 0.5, 0.0703], ["N", 0.6667, 0.8333, 0.0703], ["N", 0.5, 0.0, 0.0703], ["N", 0.6667, 0.3333, 0.0703], ["N", 0.8333, 0.6667, 0.0703], ["N", 0.8333, 0.1667, 0.0703], ["Ga", 0.0, 0.5, 0.1127], ["Ga", 0.1667, 0.8333, 0.1127], ["Ga", 0.0, 0.0, 0.1127], ["Ga", 0.1667, 0.3333, 0.1127], ["Ga", 0.3333, 0.6667, 0.1127], ["Ga", 0.3333, 0.1667, 0.1127], ["Ga", 0.5, 0.5, 0.1127], ["Ga", 0.6667, 0.8333, 0.1127], ["Ga", 0.5, 0.0, 0.1127], ["Ga", 0.6667, 0.3333, 0.1127], ["Ga", 0.8333, 0.6667, 0.1127], ["Ga", 0.8333, 0.1667, 0.1127], ["N", 0.1667, 0.6667, 0.1266], ["N", 0.3333, 1.0, 0.1266], ["N", 0.1667, 0.1667, 0.1266], ["N", 0.3333, 0.5, 0.1266], ["N", 0.5, 0.8333, 0.1266], ["N", 0.5, 0.3333, 0.1266], ["N", 0.6667, 0.6667, 0.1266], ["N", 0.8333, 1.0, 0.1266], ["N", 0.6667, 0.1667, 0.1266], ["N", 0.8333, 0.5, 0.1266], ["N", 0.0, 0.8333, 0.1266], ["N", 1.0, 0.3333, 0.1266], ["Ga", 0.1667, 0.6667, 0.1691], ["Ga", 0.3333, 1.0, 0.1691], ["Ga", 0.1667, 0.1667, 0.1691], ["Ga", 0.3333, 0.5, 0.1691], ["Ga", 0.5, 0.8333, 0.1691], ["Ga", 0.5, 0.3333, 0.1691], ["Ga", 0.6667, 0.6667, 0.1691], ["Ga", 0.8333, 1.0, 0.1691], ["Ga", 0.6667, 0.1667, 0.1691], ["Ga", 0.8333, 0.5, 0.1691], ["Ga", 0.0, 0.8333, 0.1691], ["Ga", 1.0, 0.3333, 0.1691], ["N", 0.0, 0.5, 0.183], ["N", 0.1667, 0.8333, 0.183], ["N", 0.0, 0.0, 0.183], ["N", 0.1667, 0.3333, 0.183], ["N", 0.3333, 0.6667, 0.183], ["N", 0.3333, 0.1667, 0.183], ["N", 0.5, 0.5, 0.183], ["N", 0.6667, 0.8333, 0.183], ["N", 0.5, 0.0, 0.183], ["N", 0.6667, 0.3333, 0.183], ["N", 0.8333, 0.6667, 0.183], ["N", 0.8333, 0.1667, 0.183], ["Ga", 0.0, 0.5, 0.2255], ["Ga", 0.1667, 0.8333, 0.2255], ["Ga", 0.0, 0.0, 0.2255], ["Ga", 0.1667, 0.3333, 0.2255], ["Ga", 0.3333, 0.6667, 0.2255], ["Ga", 0.3333, 0.1667, 0.2255], ["Ga", 0.5, 0.5, 0.2255], ["Ga", 0.6667, 0.8333, 0.2255], ["Ga", 0.5, 0.0, 0.2255], ["Ga", 0.6667, 0.3333, 0.2255], ["Ga", 0.8333, 0.6667, 0.2255], ["Ga", 0.8333, 0.1667, 0.2255], ["N", 0.1667, 0.6667, 0.2394], ["N", 0.3333, 1.0, 0.2394], ["N", 0.1667, 0.1667, 0.2394], ["N", 0.3333, 0.5, 0.2394], ["N", 0.5, 0.8333, 0.2394], ["N", 0.5, 0.3333, 0.2394], ["N", 0.6667, 0.6667, 0.2394], ["N", 0.8333, 1.0, 0.2394], ["N", 0.6667, 0.1667, 0.2394], ["N", 0.8333, 0.5, 0.2394], ["N", 0.0, 0.8333, 0.2394], ["N", 1.0, 0.3333, 0.2394], ["H", 0.3333, 1.0, 0.2615], ["H", 0.1667, 0.1667, 0.2615], ["H", 0.3333, 0.5, 0.2615], ["H", 0.5, 0.8333, 0.2615], ["H", 0.6667, 0.6667, 0.2615], ["H", 0.6667, 0.1667, 0.2615], ["H", 0.8333, 0.5, 0.2615], ["H", 0.0, 0.8333, 0.2615], ["H", 1.0, 0.3333, 0.2615], ["O", 0.1223, 0.1875, 0.898], ["Ti", 0.9944, 0.3512, 0.6731], ["O", 0.5811, 0.9626, 0.8023], ["N", 0.005, 0.3216, 0.8489], ["N", 0.1447, 0.3083, 0.9575], ["Ti", 0.8524, 0.6183, 0.8944], ["N", 0.5499, 0.517, 0.9587], ["Ti", 0.018, 0.3525, 0.9417], ["N", 0.4775, 0.6456, 0.6925], ["O", 0.9984, 0.7341, 0.9147], ["Ti", 0.6464, 0.1419, 0.6696], ["O", 0.8395, 0.2005, 0.96], ["O", 0.0347, 0.5107, 0.9625], ["N", 0.1402, 0.4907, 0.699], ["Al", 0.4533, 0.1907, 0.774], ["Al", 0.3495, 0.7374, 0.7369], ["Ti", 0.6551, 0.9781, 0.8774], ["N", 0.0728, 0.0103, 0.9563], ["O", 0.7466, 0.8455, 0.7716], ["Ti", 0.0625, 0.8927, 0.8348], ["O", 0.8366, 0.8329, 0.8208], ["N", 0.5103, 0.9013, 0.7448], ["Ti", 0.1678, 0.5425, 0.8185], ["Ti", 0.3464, 0.738, 0.8839], ["O", 0.6365, 0.8297, 0.8465], ["N", 0.6567, 0.8199, 0.6507], ["Al", 0.5512, 0.3664, 0.9395], ["Ti", 0.3096, 0.4782, 0.7071], ["Ti", 0.1832, 0.1835, 0.9349], ["O", 0.3505, 0.5782, 0.7432], ["Ti", 0.6421, 0.6327, 0.6708], ["O", 0.6935, 0.1327, 0.8583], ["Ti", 0.7968, 0.4068, 0.7816], ["O", 0.7672, 0.2331, 0.7886], ["Al", 0.637, 0.0696, 0.7692], ["O", 0.7954, 0.6702, 0.65], ["O", 0.9882, 0.0289, 0.6498], ["N", 0.8072, 0.8735, 0.7032], ["O", 0.9873, 0.6114, 0.6985], ["O", 0.6182, 0.2911, 0.6481], ["O", 0.139, 0.3149, 0.6503], ["N", 0.0025, 0.5473, 0.8028], ["O", 0.3223, 0.6925, 0.6487], ["O", 0.2139, 0.5892, 0.8607], ["O", 0.8351, 0.4697, 0.7418], ["O", 0.9281, 0.768, 0.7434], ["Ti", 0.0348, 0.4435, 0.8812], ["Ti", 0.3818, 0.9156, 0.822], ["Al", 0.1281, 0.725, 0.7861], ["O", 0.7748, 0.3807, 0.8283], ["Ti", 0.4924, 0.8364, 0.9385], ["N", 0.6483, 0.9934, 0.6928], ["Ti", 0.9766, 0.914, 0.7191], ["O", 0.6314, 0.8008, 0.9567], ["Al", 0.328, 0.4384, 0.7705], ["O", 0.6253, 0.5547, 0.8414], ["O", 0.1452, 0.5311, 0.9158], ["O", 0.508, 0.1639, 0.6927], ["O", 0.7508, 0.7222, 0.8943], ["O", 0.8212, 0.165, 0.649], ["O", 0.3397, 0.6971, 0.9621], ["O", 0.8259, 0.3326, 0.6896], ["Al", 0.0203, 0.831, 0.9467], ["Ti", 0.7209, 0.9162, 0.8086], ["O", 0.3522, 0.2687, 0.7642], ["O", 0.3244, 0.1884, 0.6481], ["Ti", 0.2441, 0.1831, 0.7303], ["O", 0.5028, 0.7528, 0.9026], ["N", 0.3272, 0.3075, 0.6964], ["O", 0.5195, 0.9971, 0.6468], ["O", 0.622, 0.0219, 0.9154], ["Al", 0.6019, 0.4971, 0.8042], ["O", 0.4467, 0.8889, 0.8614], ["Ti", 0.171, 0.173, 0.668], ["O", 0.5619, 0.156, 0.7505], ["Ti", 0.0063, 0.1489, 0.8669], ["O", 0.9843, 0.1921, 0.6967], ["N", 0.6301, 0.2784, 0.9574], ["O", 0.5115, 0.479, 0.6489], ["Ti", 0.1668, 0.6872, 0.6738], ["N", 0.7925, 0.0856, 0.7475], ["O", 0.3104, 0.8023, 0.9175], ["Al", 0.803, 0.4751, 0.7028], ["O", 0.1432, 0.7975, 0.6495], ["O", 0.1718, 0.6874, 0.7505], ["O", 0.6967, 0.4999, 0.9171], ["O", 0.1982, 0.3273, 0.7402], ["O", 0.3701, 0.2491, 0.9344], ["O", 0.8415, 0.7212, 0.9608], ["Ti", 0.4394, 0.019, 0.7206], ["O", 0.2144, 0.4401, 0.7978], ["Ti", 0.9786, 0.2046, 0.7369], ["Ti", 0.8, 0.9781, 0.6706], ["O", 0.1358, 0.0357, 0.6969], ["O", 0.8349, 0.0145, 0.8804], ["O", 0.3078, 0.0453, 0.7376], ["O", 0.1392, 0.7864, 0.9625], ["O", 0.8523, 0.0866, 0.8179], ["O", 0.0409, 0.0661, 0.7445], ["O", 0.9164, 0.5105, 0.8737], ["O", 0.6007, 0.3499, 0.7881], ["Ti", 0.6763, 0.6622, 0.9381], ["N", 0.2799, 0.7388, 0.8065], ["O", 0.4902, 0.533, 0.787], ["O", 0.0718, 0.0581, 0.8455], ["O", 0.9101, 0.7098, 0.8537], ["N", 0.3285, 0.8111, 0.6999], ["O", 0.2204, 0.9002, 0.8446], ["Ti", 0.7269, 0.7293, 0.8536], ["O", 0.5356, 0.9881, 0.9641], ["O", 0.6491, 0.4763, 0.6931], ["N", 0.0565, 0.8406, 0.7955], ["O", 0.0303, 0.4972, 0.6477], ["O", 0.3968, 0.0566, 0.7999], ["O", 0.9963, 0.3705, 0.7508], ["Al", 0.4952, 0.3174, 0.6721], ["Ti", 0.0386, 0.5264, 0.7307], ["Ti", 0.4796, 0.8002, 0.6743], ["O", 0.9409, 0.2912, 0.9058], ["Al", 0.1799, 0.6658, 0.943], ["O", 0.7913, 0.5917, 0.7971], ["Ti", 0.6838, 0.9156, 0.7312], ["Al", 0.8882, 0.5608, 0.832], ["Ti", 0.8741, 0.7757, 0.7811], ["Ti", 0.8219, 0.2382, 0.8304], ["Al", 0.6671, 0.1443, 0.9455]]}, "structure_after_r2scan": {"lattice_angstrom": [[9.567, 5.524, 0.0], [-9.567, 5.524, 0.0], [0.0, 0.0, 46.072]], "sites_fractional": [["Ga", 0.9996, 0.5011, 0.6084], ["Ga", 0.1617, 0.8306, 0.6101], ["Ga", 0.9948, 0.0012, 0.6101], ["Ga", 0.1616, 0.3331, 0.6096], ["Ga", 0.3289, 0.6691, 0.6092], ["Ga", 0.3314, 0.1673, 0.6079], ["Ga", 0.4981, 0.4969, 0.6085], ["Ga", 0.662, 0.8305, 0.6097], ["Ga", 0.4988, 0.9992, 0.6078], ["Ga", 0.6606, 0.3308, 0.6093], ["Ga", 0.8285, 0.6682, 0.6108], ["Ga", 0.8296, 0.1659, 0.6082], ["N", 0.1639, 0.6674, 0.5943], ["N", 0.3293, 0.9983, 0.596], ["N", 0.163, 0.1666, 0.5953], ["N", 0.3303, 0.5003, 0.5967], ["N", 0.497, 0.8313, 0.5946], ["N", 0.4966, 0.332, 0.594], ["N", 0.6623, 0.665, 0.5948], ["N", 0.8287, 0.9985, 0.5952], ["N", 0.6649, 0.1675, 0.5943], ["N", 0.8302, 0.5006, 0.5967], ["N", 0.9966, 0.8346, 0.5965], ["N", 0.9968, 0.3324, 0.5948], ["Ga", 0.1667, 0.6671, 0.5525], ["Ga", 0.3325, 0.9994, 0.553], ["Ga", 0.1657, 0.1665, 0.5529], ["Ga", 0.333, 0.5002, 0.5534], ["Ga", 0.5, 0.8329, 0.5527], ["Ga", 0.4999, 0.3333, 0.5523], ["Ga", 0.6664, 0.6668, 0.5529], ["Ga", 0.8327, 0.9995, 0.5529], ["Ga", 0.6667, 0.1671, 0.5525], ["Ga", 0.8327, 0.5004, 0.5535], ["Ga", 0.9994, 0.8335, 0.5536], ["Ga", 0.9997, 0.3331, 0.5526], ["N", 0.0, 0.5, 0.5387], ["N", 0.1667, 0.8333, 0.5387], ["N", 0.0, 0.0, 0.5387], ["N", 0.1667, 0.3333, 0.5387], ["N", 0.3333, 0.6667, 0.5387], ["N", 0.3333, 0.1667, 0.5387], ["N", 0.5, 0.5, 0.5387], ["N", 0.6667, 0.8333, 0.5387], ["N", 0.5, 0.0, 0.5387], ["N", 0.6667, 0.3333, 0.5387], ["N", 0.8333, 0.6667, 0.5387], ["N", 0.8333, 0.1667, 0.5387], ["Ga", 0.0, 0.5, 0.4962], ["Ga", 0.1667, 0.8333, 0.4962], ["Ga", 0.0, 0.0, 0.4962], ["Ga", 0.1667, 0.3333, 0.4962], ["Ga", 0.3333, 0.6667, 0.4962], ["Ga", 0.3333, 0.1667, 0.4962], ["Ga", 0.5, 0.5, 0.4962], ["Ga", 0.6667, 0.8333, 0.4962], ["Ga", 0.5, 0.0, 0.4962], ["Ga", 0.6667, 0.3333, 0.4962], ["Ga", 0.8333, 0.6667, 0.4962], ["Ga", 0.8333, 0.1667, 0.4962], ["N", 0.1667, 0.6667, 0.4824], ["N", 0.3333, 1.0, 0.4824], ["N", 0.1667, 0.1667, 0.4824], ["N", 0.3333, 0.5, 0.4824], ["N", 0.5, 0.8333, 0.4824], ["N", 0.5, 0.3333, 0.4824], ["N", 0.6667, 0.6667, 0.4824], ["N", 0.8333, 1.0, 0.4824], ["N", 0.6667, 0.1667, 0.4824], ["N", 0.8333, 0.5, 0.4824], ["N", 0.0, 0.8333, 0.4824], ["N", 1.0, 0.3333, 0.4824], ["Ga", 0.1667, 0.6667, 0.4399], ["Ga", 0.3333, 1.0, 0.4399], ["Ga", 0.1667, 0.1667, 0.4399], ["Ga", 0.3333, 0.5, 0.4399], ["Ga", 0.5, 0.8333, 0.4399], ["Ga", 0.5, 0.3333, 0.4399], ["Ga", 0.6667, 0.6667, 0.4399], ["Ga", 0.8333, 1.0, 0.4399], ["Ga", 0.6667, 0.1667, 0.4399], ["Ga", 0.8333, 0.5, 0.4399], ["Ga", 0.0, 0.8333, 0.4399], ["Ga", 1.0, 0.3333, 0.4399], ["N", 0.0, 0.5, 0.426], ["N", 0.1667, 0.8333, 0.426], ["N", 0.0, 0.0, 0.426], ["N", 0.1667, 0.3333, 0.426], ["N", 0.3333, 0.6667, 0.426], ["N", 0.3333, 0.1667, 0.426], ["N", 0.5, 0.5, 0.426], ["N", 0.6667, 0.8333, 0.426], ["N", 0.5, 0.0, 0.426], ["N", 0.6667, 0.3333, 0.426], ["N", 0.8333, 0.6667, 0.426], ["N", 0.8333, 0.1667, 0.426], ["Ga", 0.0, 0.5, 0.3835], ["Ga", 0.1667, 0.8333, 0.3835], ["Ga", 0.0, 0.0, 0.3835], ["Ga", 0.1667, 0.3333, 0.3835], ["Ga", 0.3333, 0.6667, 0.3835], ["Ga", 0.3333, 0.1667, 0.3835], ["Ga", 0.5, 0.5, 0.3835], ["Ga", 0.6667, 0.8333, 0.3835], ["Ga", 0.5, 0.0, 0.3835], ["Ga", 0.6667, 0.3333, 0.3835], ["Ga", 0.8333, 0.6667, 0.3835], ["Ga", 0.8333, 0.1667, 0.3835], ["N", 0.1667, 0.6667, 0.3696], ["N", 0.3333, 1.0, 0.3696], ["N", 0.1667, 0.1667, 0.3696], ["N", 0.3333, 0.5, 0.3696], ["N", 0.5, 0.8333, 0.3696], ["N", 0.5, 0.3333, 0.3696], ["N", 0.6667, 0.6667, 0.3696], ["N", 0.8333, 1.0, 0.3696], ["N", 0.6667, 0.1667, 0.3696], ["N", 0.8333, 0.5, 0.3696], ["N", 0.0, 0.8333, 0.3696], ["N", 1.0, 0.3333, 0.3696], ["H", 0.3333, 1.0, 0.3475], ["H", 0.1667, 0.1667, 0.3475], ["H", 0.3333, 0.5, 0.3475], ["H", 0.5, 0.8333, 0.3475], ["H", 0.6667, 0.6667, 0.3475], ["H", 0.6667, 0.1667, 0.3475], ["H", 0.8333, 0.5, 0.3475], ["H", 0.0, 0.8333, 0.3475], ["H", 1.0, 0.3333, 0.3475], ["Ga", 0.0029, 0.5021, 0.0022], ["Ga", 0.168, 0.8287, 0.0014], ["Ga", 0.0126, 0.0043, 0.9951], ["Ga", 0.169, 0.3342, 0.998], ["Ga", 0.3374, 0.6682, 0.0015], ["Ga", 0.3367, 0.1677, 0.0039], ["Ga", 0.5055, 0.5028, 0.9979], ["Ga", 0.6672, 0.8322, 0.9982], ["Ga", 0.5066, 0.9998, 0.0026], ["Ga", 0.665, 0.3256, 0.996], ["Ga", 0.8345, 0.6706, 0.0006], ["Ga", 0.8381, 0.17, 0.0003], ["N", 0.1711, 0.6667, 0.0158], ["N", 0.3362, 0.9993, 0.0132], ["N", 0.1704, 0.169, 0.0137], ["N", 0.337, 0.4995, 0.0126], ["N", 0.5049, 0.8321, 0.0151], ["N", 0.5032, 0.3349, 0.0134], ["N", 0.6685, 0.6693, 0.014], ["N", 0.8395, 0.9996, 0.0106], ["N", 0.6715, 0.1677, 0.015], ["N", 0.8312, 0.4994, 0.0122], ["N", 0.004, 0.8359, 0.0138], ["N", 0.0042, 0.3346, 0.0145], ["Ga", 0.1673, 0.6665, 0.0573], ["Ga", 0.3335, 0.9994, 0.0568], ["Ga", 0.1656, 0.1668, 0.0562], ["Ga", 0.3337, 0.4992, 0.0555], ["Ga", 0.5012, 0.8327, 0.0569], ["Ga", 0.5019, 0.335, 0.056], ["Ga", 0.6666, 0.6673, 0.0561], ["Ga", 0.8343, 0.9994, 0.0547], ["Ga", 0.6682, 0.1681, 0.0565], ["Ga", 0.8321, 0.4995, 0.0555], ["Ga", 0.0, 0.8343, 0.0559], ["Ga", 0.0008, 0.3332, 0.0564], ["N", 0.0, 0.5, 0.0703], ["N", 0.1667, 0.8333, 0.0703], ["N", 0.0, 0.0, 0.0703], ["N", 0.1667, 0.3333, 0.0703], ["N", 0.3333, 0.6667, 0.0703], ["N", 0.3333, 0.1667, 0.0703], ["N", 0.5, 0.5, 0.0703], ["N", 0.6667, 0.8333, 0.0703], ["N", 0.5, 0.0, 0.0703], ["N", 0.6667, 0.3333, 0.0703], ["N", 0.8333, 0.6667, 0.0703], ["N", 0.8333, 0.1667, 0.0703], ["Ga", 0.0, 0.5, 0.1127], ["Ga", 0.1667, 0.8333, 0.1127], ["Ga", 0.0, 0.0, 0.1127], ["Ga", 0.1667, 0.3333, 0.1127], ["Ga", 0.3333, 0.6667, 0.1127], ["Ga", 0.3333, 0.1667, 0.1127], ["Ga", 0.5, 0.5, 0.1127], ["Ga", 0.6667, 0.8333, 0.1127], ["Ga", 0.5, 0.0, 0.1127], ["Ga", 0.6667, 0.3333, 0.1127], ["Ga", 0.8333, 0.6667, 0.1127], ["Ga", 0.8333, 0.1667, 0.1127], ["N", 0.1667, 0.6667, 0.1266], ["N", 0.3333, 1.0, 0.1266], ["N", 0.1667, 0.1667, 0.1266], ["N", 0.3333, 0.5, 0.1266], ["N", 0.5, 0.8333, 0.1266], ["N", 0.5, 0.3333, 0.1266], ["N", 0.6667, 0.6667, 0.1266], ["N", 0.8333, 1.0, 0.1266], ["N", 0.6667, 0.1667, 0.1266], ["N", 0.8333, 0.5, 0.1266], ["N", 0.0, 0.8333, 0.1266], ["N", 1.0, 0.3333, 0.1266], ["Ga", 0.1667, 0.6667, 0.1691], ["Ga", 0.3333, 1.0, 0.1691], ["Ga", 0.1667, 0.1667, 0.1691], ["Ga", 0.3333, 0.5, 0.1691], ["Ga", 0.5, 0.8333, 0.1691], ["Ga", 0.5, 0.3333, 0.1691], ["Ga", 0.6667, 0.6667, 0.1691], ["Ga", 0.8333, 1.0, 0.1691], ["Ga", 0.6667, 0.1667, 0.1691], ["Ga", 0.8333, 0.5, 0.1691], ["Ga", 0.0, 0.8333, 0.1691], ["Ga", 1.0, 0.3333, 0.1691], ["N", 0.0, 0.5, 0.183], ["N", 0.1667, 0.8333, 0.183], ["N", 0.0, 0.0, 0.183], ["N", 0.1667, 0.3333, 0.183], ["N", 0.3333, 0.6667, 0.183], ["N", 0.3333, 0.1667, 0.183], ["N", 0.5, 0.5, 0.183], ["N", 0.6667, 0.8333, 0.183], ["N", 0.5, 0.0, 0.183], ["N", 0.6667, 0.3333, 0.183], ["N", 0.8333, 0.6667, 0.183], ["N", 0.8333, 0.1667, 0.183], ["Ga", 0.0, 0.5, 0.2255], ["Ga", 0.1667, 0.8333, 0.2255], ["Ga", 0.0, 0.0, 0.2255], ["Ga", 0.1667, 0.3333, 0.2255], ["Ga", 0.3333, 0.6667, 0.2255], ["Ga", 0.3333, 0.1667, 0.2255], ["Ga", 0.5, 0.5, 0.2255], ["Ga", 0.6667, 0.8333, 0.2255], ["Ga", 0.5, 0.0, 0.2255], ["Ga", 0.6667, 0.3333, 0.2255], ["Ga", 0.8333, 0.6667, 0.2255], ["Ga", 0.8333, 0.1667, 0.2255], ["N", 0.1667, 0.6667, 0.2394], ["N", 0.3333, 1.0, 0.2394], ["N", 0.1667, 0.1667, 0.2394], ["N", 0.3333, 0.5, 0.2394], ["N", 0.5, 0.8333, 0.2394], ["N", 0.5, 0.3333, 0.2394], ["N", 0.6667, 0.6667, 0.2394], ["N", 0.8333, 1.0, 0.2394], ["N", 0.6667, 0.1667, 0.2394], ["N", 0.8333, 0.5, 0.2394], ["N", 0.0, 0.8333, 0.2394], ["N", 1.0, 0.3333, 0.2394], ["H", 0.3333, 1.0, 0.2615], ["H", 0.1667, 0.1667, 0.2615], ["H", 0.3333, 0.5, 0.2615], ["H", 0.5, 0.8333, 0.2615], ["H", 0.6667, 0.6667, 0.2615], ["H", 0.6667, 0.1667, 0.2615], ["H", 0.8333, 0.5, 0.2615], ["H", 0.0, 0.8333, 0.2615], ["H", 1.0, 0.3333, 0.2615], ["O", 0.1109, 0.1984, 0.8985], ["Ti", 0.9992, 0.3561, 0.6733], ["O", 0.5892, 0.9715, 0.8031], ["N", 0.002, 0.3173, 0.8504], ["N", 0.1425, 0.3092, 0.9573], ["Ti", 0.853, 0.6179, 0.8943], ["N", 0.5507, 0.5163, 0.958], ["Ti", 0.0143, 0.3564, 0.9418], ["N", 0.4833, 0.649, 0.692], ["O", 0.0006, 0.734, 0.9145], ["Ti", 0.6499, 0.1443, 0.6698], ["O", 0.8387, 0.2027, 0.9604], ["O", 0.0355, 0.5137, 0.9628], ["N", 0.1448, 0.4956, 0.6989], ["Al", 0.4523, 0.1911, 0.7723], ["Al", 0.3532, 0.7444, 0.7378], ["Ti", 0.6579, 0.9804, 0.8768], ["N", 0.0745, 0.0119, 0.9559], ["O", 0.7512, 0.8521, 0.7718], ["Ti", 0.0691, 0.893, 0.8352], ["O", 0.837, 0.8336, 0.8209], ["N", 0.5145, 0.908, 0.7458], ["Ti", 0.1822, 0.5562, 0.8183], ["Ti", 0.3496, 0.7411, 0.8829], ["O", 0.6369, 0.8307, 0.8463], ["N", 0.6606, 0.8237, 0.6512], ["Al", 0.549, 0.3652, 0.9386], ["Ti", 0.3148, 0.4846, 0.7073], ["Ti", 0.1794, 0.1867, 0.9343], ["O", 0.3562, 0.5859, 0.7432], ["Ti", 0.6436, 0.6323, 0.6707], ["O", 0.6926, 0.1352, 0.8582], ["Ti", 0.7941, 0.4073, 0.782], ["O", 0.7746, 0.2368, 0.7889], ["Al", 0.6413, 0.0746, 0.7695], ["O", 0.7979, 0.6728, 0.6498], ["O", 0.9895, 0.0307, 0.6501], ["N", 0.8135, 0.882, 0.7038], ["O", 0.9912, 0.6142, 0.6985], ["O", 0.6204, 0.2926, 0.648], ["O", 0.1396, 0.3164, 0.6502], ["N", 0.0148, 0.5561, 0.8042], ["O", 0.3254, 0.6956, 0.6491], ["O", 0.2179, 0.5898, 0.8607], ["O", 0.8404, 0.4746, 0.7421], ["O", 0.9324, 0.7741, 0.7437], ["Ti", 0.0337, 0.4418, 0.8816], ["Ti", 0.3916, 0.923, 0.8215], ["Al", 0.1341, 0.7308, 0.7864], ["O", 0.7792, 0.3843, 0.8279], ["Ti", 0.4935, 0.8373, 0.9376], ["N", 0.6509, 0.9975, 0.6933], ["Ti", 0.9821, 0.9216, 0.7198], ["O", 0.6331, 0.7996, 0.9565], ["Al", 0.3366, 0.4461, 0.7705], ["O", 0.6268, 0.558, 0.8412], ["O", 0.1456, 0.5296, 0.9162], ["O", 0.5111, 0.167, 0.6926], ["O", 0.7525, 0.7219, 0.895], ["O", 0.8234, 0.1674, 0.6491], ["O", 0.3408, 0.6979, 0.9618], ["O", 0.8293, 0.3354, 0.6898], ["Al", 0.0221, 0.832, 0.9463], ["Ti", 0.7268, 0.9202, 0.8088], ["O", 0.3579, 0.2793, 0.7647], ["O", 0.3263, 0.1907, 0.6481], ["Ti", 0.2494, 0.1914, 0.7307], ["O", 0.5045, 0.7531, 0.902], ["N", 0.3312, 0.313, 0.6963], ["O", 0.5231, 0.998, 0.6471], ["O", 0.6228, 0.0206, 0.9152], ["Al", 0.6066, 0.5014, 0.804], ["O", 0.4521, 0.894, 0.8614], ["Ti", 0.1756, 0.1782, 0.6684], ["O", 0.5724, 0.1646, 0.7503], ["Ti", 0.0051, 0.1455, 0.865], ["O", 0.9897, 0.1968, 0.6968], ["N", 0.6231, 0.2739, 0.9573], ["O", 0.5145, 0.4802, 0.6487], ["Ti", 0.1713, 0.6913, 0.674], ["N", 0.797, 0.0912, 0.7472], ["O", 0.3138, 0.8037, 0.9171], ["Al", 0.8072, 0.4778, 0.7031], ["O", 0.1473, 0.801, 0.6497], ["O", 0.1747, 0.6923, 0.7507], ["O", 0.6982, 0.4966, 0.9166], ["O", 0.2052, 0.3359, 0.7401], ["O", 0.3662, 0.2522, 0.9333], ["O", 0.8436, 0.7223, 0.9606], ["Ti", 0.448, 0.0253, 0.7208], ["O", 0.2238, 0.4485, 0.798], ["Ti", 0.984, 0.2099, 0.7369], ["Ti", 0.8046, 0.9818, 0.6708], ["O", 0.1423, 0.0424, 0.6975], ["O", 0.8361, 0.0111, 0.8798], ["O", 0.3216, 0.0617, 0.739], ["O", 0.1422, 0.7887, 0.9621], ["O", 0.8607, 0.0893, 0.8194], ["O", 0.048, 0.0744, 0.7451], ["O", 0.9244, 0.5177, 0.8724], ["O", 0.602, 0.3517, 0.7878], ["Ti", 0.6779, 0.6642, 0.9379], ["N", 0.2921, 0.7485, 0.8052], ["O", 0.5007, 0.5433, 0.7862], ["O", 0.0826, 0.0611, 0.8456], ["O", 0.9113, 0.7117, 0.8538], ["N", 0.3355, 0.8158, 0.7004], ["O", 0.2241, 0.8959, 0.8447], ["Ti", 0.7289, 0.7315, 0.8537], ["O", 0.5394, 0.9881, 0.9639], ["O", 0.6528, 0.4781, 0.6931], ["N", 0.0593, 0.8432, 0.7959], ["O", 0.032, 0.5001, 0.6477], ["O", 0.4008, 0.0606, 0.7993], ["O", 0.002, 0.3752, 0.751], ["Al", 0.4984, 0.3195, 0.672], ["Ti", 0.0419, 0.53, 0.7311], ["Ti", 0.4845, 0.8042, 0.6743], ["O", 0.919, 0.3039, 0.9074], ["Al", 0.1823, 0.6671, 0.9426], ["O", 0.7957, 0.5935, 0.7969], ["Ti", 0.6883, 0.9211, 0.7317], ["Al", 0.8983, 0.5626, 0.833], ["Ti", 0.8765, 0.7779, 0.7813], ["Ti", 0.8227, 0.2383, 0.8305], ["Al", 0.6677, 0.145, 0.9449]]}, "definitions": "The barrier for holes is the channel's valence edge less the insulator's, and that for electrons is the insulator's conduction edge less the channel's. By our own rule, the glass's valence edge passes over one filled level for every 20 anions, which in oxides usually puts it 0.2 to 0.7 eV under the highest, and with nitrogen can put it further. Its conduction edge passes over up to as many empty levels that are spread over fewer than ten atoms.", "run_times": ["r²SCAN and HSE06 on the channel's crystal (4 atoms): 11 s on 16 vCPUs (Intel Xeon).", "melt, quench and vibrations of the glass with PET-MAD, 6 runs (110 atoms): 1,560 to 2,005 s each on 4 vCPUs (AMD EPYC).", "r²SCAN relaxation of the glass in the DFT code, 6 runs (110 atoms): 157 to 852 s each on 16 vCPUs (AMD EPYC).", "levels of the glass in the DFT code, once with HSE06 and twice with dielectric-dependent PBE0, 6 runs (110 atoms): 272 to 704 s each on 16 vCPUs (AMD EPYC, Intel Xeon).", "melt and quench of the insulator on the channel with PET-MAD, 10 runs (294 atoms): 1,050 to 2,943 s each on 16 vCPUs (AMD EPYC).", "r²SCAN relaxation of the stack in the DFT code, 10 runs (384 atoms): 366 to 888 s each on 16 vCPUs (AMD EPYC, Intel Xeon)."]}